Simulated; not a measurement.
{"formula": "Fe3(SO4)2(OH)5·2H2O", "space_group": "P1", "property": "electronic permittivity and Born charges", "method": {"name": "HSE06 perturbation theory, with the ions held, on the structure from r²SCAN+U+rVV10 (U = 2.5 eV on Fe), in its magnetic order", "program": "dft", "known_error": "In our tests of HSE06 on 15 magnetic insulators, beside four in which it gave no value or didn't finish, the electronic permittivity was typically 6% from the measured one, and no crystal's mean error was much over 10%, except in two compounds of Eu, whose values were 20 and 51% too high, but no tested crystal was molecular or hydrogen-bonded or was made of layers or chains."}, "notes": ["The indices and the reflectance, at normal incidence, hold well below the gap and above the vibrations, and the polarisability is by Clausius and Mossotti's relation. A single permittivity is a mean over directions, and the single index and the reflectance follow from the mean electronic permittivity. The principal indices are listed lowest first, and the birefringence is their spread.", "Tensors have x along a and y in the plane of a and b, and a Born tensor is that of the atom at its site's listed position, with a row for each direction of the field. An element's sites are numbered in the structure's order.", "The structure's stability wasn't tested in HSE06.", "The remaining notes are on the crystal's structure and ground state.", "In our tests on oxides, the gap in r²SCAN with a U missed measured ones by 0.5 eV on average, and was about as often too wide as too narrow.", "r²SCAN+U+rVV10 can choose the wrong magnetic order, or give one to a crystal that really has none."], "caution": "The crystal's structure or ground state is in some doubt; see the notes after the results.", "structure": {"cell": {"a": 6.964, "b": 7.007, "c": 7.072, "alpha": 64.18, "beta": 63.08, "gamma": 62.95}, "sites": [["Fe", "1a", 0, 0, 0], ["Fe", "1a", 0.0041, 0.5253, 0.4784], ["Fe", "1a", 0.4943, 0.0137, 0.4959], ["H", "1a", 0.1299, 0.9594, 0.4499], ["H", "1a", 0.2932, 0.6988, 0.1731], ["H", "1a", 0.3017, 0.3109, 0.216], ["H", "1a", 0.3089, 0.7356, 0.7949], ["H", "1a", 0.6833, 0.2991, 0.1835], ["H", "1a", 0.7037, 0.3233, 0.7927], ["H", "1a", 0.7687, 0.7843, 0.7002], ["H", "1a", 0.901, 0.0921, 0.3944], ["H", "1a", 0.9079, 0.1582, 0.6356], ["S", "1a", 0.2985, 0.3269, 0.8059], ["S", "1a", 0.6772, 0.7002, 0.191], ["O", "1a", 0.1264, 0.7466, 0.2198], ["O", "1a", 0.1565, 0.1916, 0.9928], ["O", "1a", 0.157, 0.5156, 0.6701], ["O", "1a", 0.2564, 0.8988, 0.7557], ["O", "1a", 0.2647, 0.2807, 0.3747], ["O", "1a", 0.3867, 0.415, 0.8931], ["O", "1a", 0.4826, 0.8435, 0.3303], ["O", "1a", 0.4935, 0.1856, 0.6672], ["O", "1a", 0.5901, 0.6075, 0.1092], ["O", "1a", 0.7313, 0.7463, 0.607], ["O", "1a", 0.7369, 0.1354, 0.2299], ["O", "1a", 0.8152, 0.8388, 0.002], ["O", "1a", 0.821, 0.5154, 0.3263], ["O", "1a", 0.8702, 0.2592, 0.7382], ["O", "1a", 0.9675, 0.0236, 0.514]], "relaxed_in": "r²SCAN+U+rVV10 (U = 2.5 eV on Fe)", "starting_structure": "a calculated one from the Materials Cloud three-dimensional crystals database, as copied in the data set Massive Atomic Diversity"}, "values": {"electronic_permittivity": 3.13, "refractive_index": 1.77, "principal_refractive_indices": [1.716, 1.769, 1.819], "birefringence": 0.103, "reflectance_below_the_gap": 0.077, "electronic_polarisability_Å3_per_formula_unit": 26.0, "electronic_permittivity_tensor": [[3.07, -0.15, -0.08], [-0.15, 3.19, 0.01], [-0.08, 0.01, 3.13]], "born_charges_e": [{"site": "Fe1", "mean": 3.68, "tensor": [[3.47, -0.08, -0.32], [-0.01, 3.41, 0.04], [-0.73, -0.18, 4.15]]}, {"site": "Fe2", "mean": 3.69, "tensor": [[3.58, -0.42, -0.01], [-0.81, 3.96, -0.31], [0.19, -0.17, 3.52]]}, {"site": "Fe3", "mean": 3.78, "tensor": [[3.46, -0.64, -0.45], [-0.4, 4.07, 0.16], [-0.31, 0.19, 3.81]]}, {"site": "H1", "mean": 0.54, "tensor": [[0.67, -0.12, -0.07], [-0.1, 0.54, 0.02], [-0.05, 0.03, 0.41]]}, {"site": "H2", "mean": 0.68, "tensor": [[1.3, -0.35, -0.21], [-0.12, 0.39, 0.06], [-0.01, 0.04, 0.33]]}, {"site": "H3", "mean": 0.56, "tensor": [[0.41, 0.03, 0.23], [0.05, 0.35, 0.16], [0.08, 0.03, 0.94]]}, {"site": "H4", "mean": 0.57, "tensor": [[0.4, 0.25, -0.05], [0.07, 0.97, -0.16], [0.02, -0.01, 0.35]]}, {"site": "H5", "mean": 0.6, "tensor": [[0.38, 0.24, -0.02], [0.07, 1.11, -0.18], [0.03, -0.04, 0.31]]}, {"site": "H6", "mean": 0.62, "tensor": [[1.0, -0.34, -0.26], [-0.14, 0.45, 0.05], [-0.11, 0.04, 0.41]]}, {"site": "H7", "mean": 0.5, "tensor": [[0.49, 0.07, 0.05], [0.07, 0.42, 0.02], [0.08, 0.04, 0.59]]}, {"site": "H8", "mean": 0.61, "tensor": [[0.84, 0, 0.31], [0.11, 0.4, 0.02], [0.3, -0.06, 0.58]]}, {"site": "H9", "mean": 0.94, "tensor": [[0.53, 0.49, 0.36], [0.37, 1.32, 0.71], [0.29, 0.77, 0.97]]}, {"site": "S1", "mean": 4.05, "tensor": [[4.02, 0.06, 0.1], [0.09, 4.01, -0.14], [0.09, -0.14, 4.11]]}, {"site": "S2", "mean": 3.97, "tensor": [[4.12, 0.05, -0.02], [0.01, 3.95, 0.18], [-0.17, 0.07, 3.84]]}, {"site": "O1", "mean": -1.71, "tensor": [[-1.57, 0.23, 0.18], [0.15, -1.5, 0.74], [0.02, 0.81, -2.05]]}, {"site": "O2", "mean": -1.68, "tensor": [[-1.88, -0.63, 0.6], [-0.75, -1.38, 0.45], [0.86, 0.54, -1.79]]}, {"site": "O3", "mean": -1.7, "tensor": [[-1.92, 0.41, -0.83], [0.63, -1.45, 0.59], [-0.99, 0.48, -1.72]]}, {"site": "O4", "mean": -1.72, "tensor": [[-1.4, 0.08, 0.81], [0.15, -1.48, -0.24], [0.82, -0.36, -2.29]]}, {"site": "O5", "mean": -1.77, "tensor": [[-1.46, 0.85, -0.13], [0.87, -2.45, -0.05], [-0.14, 0.09, -1.4]]}, {"site": "O6", "mean": -1.7, "tensor": [[-2.13, -0.51, -0.38], [-0.52, -1.56, -0.22], [-0.38, -0.22, -1.42]]}, {"site": "O7", "mean": -1.71, "tensor": [[-1.29, 0.23, 0.2], [0.04, -2.25, -1.01], [0.06, -0.98, -1.6]]}, {"site": "O8", "mean": -1.65, "tensor": [[-1.18, 0.11, 0.08], [0, -2.16, -0.9], [0.01, -0.9, -1.61]]}, {"site": "O9", "mean": -1.65, "tensor": [[-2.26, -0.51, -0.26], [-0.51, -1.62, -0.19], [-0.25, -0.18, -1.07]]}, {"site": "O10", "mean": -1.68, "tensor": [[-1.53, 0.87, -0.05], [0.85, -2.32, -0.1], [0.05, -0.23, -1.19]]}, {"site": "O11", "mean": -1.82, "tensor": [[-1.61, 0.1, 0.67], [0.2, -1.68, -0.39], [0.58, -0.37, -2.15]]}, {"site": "O12", "mean": -1.66, "tensor": [[-2.0, -0.65, 0.62], [-0.56, -1.24, 0.32], [0.75, 0.46, -1.73]]}, {"site": "O13", "mean": -1.63, "tensor": [[-2.03, 0.4, -0.78], [0.52, -1.4, 0.49], [-0.71, 0.38, -1.45]]}, {"site": "O14", "mean": -1.61, "tensor": [[-1.29, 0, -0.07], [-0.12, -1.7, 0.21], [-0.11, 0.17, -1.85]]}, {"site": "O15", "mean": -1.09, "tensor": [[-1.11, -0.2, -0.3], [-0.22, -1.17, -0.3], [-0.28, -0.31, -0.98]]}]}, "measured": ["Measured on Fe6S4O21(H2O)9 (borgstroemite, R-3m): refractive index 1.816 (at 589 nm, single tabulated value)."], "ground_state": {"method": "r²SCAN+U+rVV10", "program": "dft", "energy_above_hull_meV_per_atom": 0, "magnetic_order": "antiferromagnetic"}, "notes_on_the_results": {"notes": ["Light that passes straight through the layers has indices of 1.769 and 1.819, which differ by 0.050.", "The remaining notes are on the crystal's structure and ground state.", "The crystal's relaxation began in space group R3m with 29 atoms in the primitive cell, and didn't keep that symmetry.", "In rougher runs, whose k-points may differ, another magnetic order lies only 0.4 meV per Fe above the one that is given, and has a gap in r²SCAN+U+rVV10 that is about 0.3 eV narrower."]}, "run_times": {"this_property": ["HSE06 single point (58 atoms, 12 k-points, spin-polarised): 1.9 min on 16 vCPUs (AMD EPYC).", "HSE06 DFPT permittivity and Born charges with their ground state (58 atoms, 12 k-points, further k-points of its own for the field's response, spin-polarised): 9.9 min on 32 vCPUs (AMD EPYC).", "Together these used 5.8 vCPU-hours."]}}